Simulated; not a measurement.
{"formula": "Ba2TeO5", "space_group": "C2", "property": "relaxed structure and formation energy", "method": {"name": "r²SCAN", "program": "dft", "known_error": "On oxides and halides in our tests, it missed measured formation enthalpies by 0.07 eV per atom and volumes by 1% on average. Its competing phases and elements may have used any of our builds. Put on one zero, their energies agreed within 0.13 meV per atom in nine of ten, but about one magnetic run in fifty ended in another state."}, "notes": ["A learned potential took the relaxation's first steps, and DFT finished it. No distortion of lower symmetry was looked for, except any that an order of spins or orbitals brings, so the crystal may be unstable against one.", "The values with spin–orbit coupling rest on a further run, with no atom moved. All the others leave it out.", "The hull is built from a list of measured and predicted phases of these elements, in the same method. Most of those were relaxed by a learned potential and then loosely by DFT, which in a few left the potential's cell as it was.", "A label such as O1 counts that element's sites, in the structure's order.", "The formation energy is relative to bcc Ba, trigonal Te and O₂ molecules.", "The gap in r²SCAN is typically 20 to 30% too narrow, by our tests."], "values": {"formation_energy_eV_per_atom": -2.197, "energy_above_hull_meV_per_atom": 101, "cohesive_energy_eV_per_atom": 4.77, "band_gap_eV": 2.99, "gap_is_direct": false, "least_direct_gap_eV": 3.46, "density_g_per_cm3": 4.91, "volume_Å3_per_atom": 20.39, "magnetic_order": "none", "formation_energy_with_spin_orbit_eV_per_atom": -2.189, "band_gap_with_spin_orbit_eV": 2.98, "least_direct_gap_with_spin_orbit_eV": 3.46, "dimensions_of_bonding": 3, "is_polar": true, "nearest_neighbours_Å": {"Te–O": 1.85, "Ba–O": 2.64}, "neighbours": {"Ba": "6 O at 2.64 to 2.77 Å [1 more O at 3.50 Å]", "Te": "5 O (1 at 1.85, 2 at 1.88 and 2 at 1.93 Å)", "O1": "1 Te at 1.85 Å and 2 Ba at 2.69 Å", "O2": "1 Te at 1.88 Å and 2 Ba at 2.64 and 2.77 Å", "O3": "1 Te at 1.93 Å and 3 Ba (1 at 2.71 and 2 at 2.74 Å)"}, "lowest_mixture_of_other_formulas": [{"formula": "Ba3Te2O9", "space_group": "P6_3/mmc", "share_of_atoms": 0.583, "formation_energy_eV_per_atom": -2.157, "structure_is_from": "the Materials Project"}, {"formula": "Ba3TeO6", "space_group": "P-1", "share_of_atoms": 0.417, "formation_energy_eV_per_atom": -2.497, "structure_is_by_analogy": true}], "energy_above_that_mixture_meV_per_atom": 101}, "structure": {"cell": {"a": 11.067, "b": 5.206, "c": 6.698, "beta": 122.28}, "sites": [["Ba", "4c", 0.2209, 0, 0.7391], ["Te", "2a", 0, 0.9785, 0], ["O", "2a", 0, 0.6226, 0], ["O", "4c", 0.0337, 0.1015, 0.2889], ["O", "4c", 0.202, 0.0001, 0.1255]], "relaxed_in": "r²SCAN", "before_relaxation": {"source": "a calculated one from the Alexandria database", "space_group": "C2", "cell": {"a": 11.244, "b": 5.305, "c": 6.802, "beta": 122.78}, "sites": [["Ba", "4c", 0.2206, 0, 0.742], ["Te", "2a", 0, 0.9741, 0], ["O", "2a", 0, 0.6202, 0], ["O", "4c", 0.0338, 0.0922, 0.2906], ["O", "4c", 0.2025, 0.0001, 0.1281]]}}, "notes_on_the_results": {"notes": ["Through its 6 O, Ba shares edges with 3 Ba and 2 Te, and corners with 3 Ba (Ba–O–Ba 144 to 153°) and 2 Te. Through its 5 O, Te shares edges with 4 Ba, and corners with 4 Ba.", "Another structure of this formula, one from OQMD in space group C2/c, lies 63 meV per atom below the crystal. That structure has a formation energy of −2.260 eV per atom and 16.0 Å³ per atom, and is listed with 16 atoms in its primitive cell. On its own mesh of k-points, that structure's gap is 3.3 eV in r²SCAN.", "No moments survive from a start with parallel spins.", "The band gap is indirect, from a point near k = (0.59, 0.03, −0.55) to Γ. The least direct gap lies at a point near k = (0.09, 0, −0.08). Here k is in the reciprocal axes of the conventional cell."]}, "run_times": {"relaxation_and_ground_state": ["The learned potential PET-MAD, first guess at the structure, which DFT may not use (8 atoms): 17 s on 4 vCPUs (AMD EPYC).", "r²SCAN single point, 3 runs (8 atoms): from 7 s (36 k-points) to 22 s (240 k-points) on 4 vCPUs (AMD EPYC), summing to 45 s.", "r²SCAN relaxation (8 atoms, 60 k-points, 5 steps): 14 s on 4 vCPUs (AMD EPYC).", "r²SCAN single point with band energies, 3 runs (8 atoms, 60 k-points): from 11 s (bands at 26 k-points) to 18 s (bands at 107 k-points) on 4 vCPUs (AMD EPYC), summing to 43 s.", "r²SCAN+SOC single point with band energies (8 atoms, 36 k-points, bands at 13 k-points): 19 s on 4 vCPUs (AMD EPYC).", "Together these used 9.2 vCPU-minutes."]}}